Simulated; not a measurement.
{"formula": "ScPt4", "space_group": "Imma", "property": "relaxed structure and formation energy", "method": {"name": "r²SCAN", "program": "our DFT code", "known_error": "On alloys and other crystals with few anions or none in our tests, it missed measured formation enthalpies by 0.05 eV per atom and volumes by 1.5% on average. Its competing phases and elements may have used any of our builds. Put on one zero, their energies agreed within 0.13 meV per atom in nine of ten, but about one magnetic run in fifty ended in another state."}, "notes": ["A learned potential took the relaxation's first steps, and DFT finished it. No distortion of lower symmetry was looked for, except any that an order of spins or orbitals brings, so the crystal may be unstable against one.", "The values with spin–orbit coupling rest on a further run, with no atom moved. All the others leave it out. In our tests on six compounds, our DFT code and VASP differed by 0.01 eV per atom on average in the coupling's effect on the formation energy.", "The hull is built from a list of measured and predicted phases of these elements, in the same method. Most of those were relaxed by a learned potential and then loosely by DFT, which in a few left the potential's cell as it was.", "In our tests the cohesive energies of 22 transition metals missed by 0.4 eV per atom on average, and a compound carries its elements' errors in proportion.", "The states at the Fermi level are averaged over about 0.1 eV.", "A label such as Pt1 counts that element's sites, in the structure's order.", "The formation energy is relative to hcp Sc (ferromagnetic in r²SCAN, unlike the real metal; the moments lower that metal by about 40 meV per Sc atom) and fcc Pt.", "Our list of phases has no other structure of this formula, so none was compared."], "values": {"formation_energy_eV_per_atom": -0.847, "energy_above_hull_meV_per_atom": 56, "cohesive_energy_eV_per_atom": 6.2, "band_gap_eV": 0.0, "states_at_fermi_level_per_eV_per_atom": 0.61, "unenhanced_sommerfeld_coefficient_mJ_per_K2_per_mol_of_atoms": 1.43, "density_g_per_cm3": 17.13, "volume_Å3_per_atom": 16.0, "magnetic_order": "none", "formation_energy_with_spin_orbit_eV_per_atom": -0.815, "band_gap_with_spin_orbit_eV": 0.0, "states_at_fermi_level_with_spin_orbit_per_eV_per_atom": 0.63, "dimensions_of_bonding": 3, "is_polar": false, "nearest_neighbours_Å": {"Pt–Pt": 2.62, "Sc–Pt": 2.78}, "neighbours": {"Sc": "13 Pt at 2.78 to 3.17 Å", "Pt1": "8 Pt (2 at 2.69, 2 at 2.78 and 4 at 2.85 Å) and 4 Sc at 2.89 Å [cuboctahedron]", "Pt2": "10 Pt (4 at 2.78, 4 at 2.85 and 2 at 3.21 Å) and 3 Sc (2 at 2.78 and 1 at 2.87 Å)", "Pt3": "8 Pt (7 at 2.62 to 2.85 and 1 at 3.21 Å) and 3 Sc (2 at 2.78 and 1 at 3.17 Å)"}, "lowest_mixture_of_other_formulas": [{"formula": "ScPt3", "space_group": "Pm-3m", "share_of_atoms": 0.64, "formation_energy_eV_per_atom": -1.119, "structure_is_from": "the Materials Project"}, {"formula": "ScPt8", "space_group": "I4/mmm", "share_of_atoms": 0.36, "formation_energy_eV_per_atom": -0.518, "structure_is_from": "OQMD"}], "energy_above_that_mixture_meV_per_atom": 56}, "structure": {"cell": {"a": 4.111, "b": 5.563, "c": 13.993}, "sites": [["Sc", "4e", 0, 0.25, 0.3943], ["Pt", "4a", 0, 0, 0], ["Pt", "4e", 0, 0.25, 0.5996], ["Pt", "8h", 0, 0.0061, 0.8079]], "relaxed_in": "r²SCAN", "before_relaxation": {"source": "a calculated one from the Alexandria database", "space_group": "Imma", "cell": {"a": 4.147, "b": 5.611, "c": 14.07}, "sites": [["Sc", "4e", 0, 0.25, 0.3944], ["Pt", "4a", 0, 0, 0], ["Pt", "4e", 0, 0.25, 0.6003], ["Pt", "8h", 0, 0.0054, 0.8078]]}}, "notes_on_the_results": {"notes": ["No lower state came from starting with parallel spins."]}, "run_times": {"relaxation_and_ground_state": ["The learned potential PET-MAD, first guess at the structure, which DFT may not use (10 atoms): 8 s on 4 vCPUs (AMD EPYC).", "Our DFT code, r²SCAN single point, 5 runs (10 atoms): from 10 s (200 k-points, light settings) to 33 s (576 k-points) on 4 vCPUs (Intel Xeon), summing to 1.7 min.", "Our DFT code, r²SCAN relaxation (10 atoms, 240 k-points, 5 steps): 13 s on 16 vCPUs (Intel Xeon).", "Our DFT code, r²SCAN single point with band energies (10 atoms, 320 k-points, bands at 233 k-points): 16 s on 16 vCPUs (Intel Xeon).", "Our DFT code, r²SCAN single point with density of states (10 atoms, 144 k-points, 1,152-point k-mesh for the density of states): 13 s on 16 vCPUs (Intel Xeon).", "Our DFT code, r²SCAN+SOC single point with density of states (10 atoms, 144 k-points, 1,152-point k-mesh for the density of states): 38 s on 16 vCPUs (Intel Xeon).", "Together these used 29 vCPU-minutes."]}}